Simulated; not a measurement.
{"formula": "NaLi2CuBr4", "space_group": "I-42m", "property": "point defect", "of": {"defect": "Li vacancy"}, "method": {"name": "HSE06 supercell at one k-point, with the atoms held where r²SCAN+rVV10 left them after a search in PBEsol, and corrected for its size", "program": "VASP 6.6.1, with our DFT code for the band gap and the permittivities, and pydefect 0.10.1 for the correction", "known_error": "This sort of defect wasn't checked systematically, but donors' levels deeper than 0.1 eV were 0.3 eV from measured ones on average, and anion vacancies' 0.5 eV; it binds localised holes less deeply than our study in r²SCAN, by up to 2 eV in the widest gaps."}, "notes": ["Charges from +1 to −1 were calculated, in a supercell of 48 atoms whose images lie 11.1 Å apart. There, at one mean-value k-point, away from Γ, VASP relaxed eight defect structures with PBEsol, and then, with r²SCAN+rVV10, the best at each charge that the defect held. A relaxation stops, often at its first step in the second functional, once it is predicted to gain under 4 meV more in the first or 8 meV in the second, and that gain is counted. One that runs out of steps may have up to 50 meV left. The size correction (after Kumagai and Oba) uses a static permittivity of 4.7.", "The remaining notes are on the crystal's structure and ground state.", "r²SCAN binds monovalent Cu in halides too weakly against divalent Cu and the metal, by 0.3 to 0.5 eV for each Cu atom in our tests against measurement. So it makes the real CuCl, CuBr and CuI unstable, and halides with less Cu too stable.", "r²SCAN+rVV10 puts Cu's and Ag's filled d levels too high, so such a compound's gap is typically 1 to 2 eV too narrow, and can close."], "caution": "Some of these results are doubtful; see the notes after them.", "structure": {"cell": {"a": 6.039, "c": 11.353}, "sites": [["Na", "2a", 0, 0, 0], ["Li", "4d", 0, 0.5, 0.25], ["Cu", "2b", 0, 0, 0.5], ["Br", "8i", 0.2263, 0.2263, 0.3675]], "relaxed_in": "r²SCAN+rVV10", "starting_structure": "a calculated one from the Alexandria database"}, "values": {"host_band_gap_eV": 4.03, "stable_charges": [0, -1], "further_charges_may_be_stable": true, "transition_levels": [{"charges": "0/-1", "above_valence_band_eV": 0.6, "below_conduction_band_eV": 3.43}]}, "ground_state": {"method": "r²SCAN+rVV10", "program": "our DFT code", "energy_above_hull_meV_per_atom": 66, "magnetic_order": "none"}, "notes_on_the_results": {"notes": ["VASP then ran HSE06 on two of the defect's structures and on the perfect cell, with the atoms held. Those are the states that were stable in r²SCAN or might become so, and the hybrid hasn't tested any other charge. The valence-band top is the perfect cell's highest level, moved by r²SCAN's step from its k-point to the true top, and the gap of 4.0 eV is HSE06's by our DFT code.", "As the Fermi level rises through the gap, the defect's charge goes from 0 to −1. (0/−1) lies 0.60 eV above the valence-band top and 3.43 eV below the conduction-band bottom. No positive state was found to be stable in the gap (but no starting structure put a second hole into the first one's distortion).", "Counting from the valence-band top, the study from r²SCAN+rVV10's energies, in the same gap, has (0/−1) at 1.30 eV. That study's energy at a charge of 0 isn't plain r²SCAN's, whose self-interaction tends to spread a carrier. The trapped hole's energy is taken from its orbital, as calculated in the same structure without that carrier.", "At a charge of −1, its 4 nearest Br (at first 2.53 Å away) move by under 0.05 Å on average. At a charge of 0, with one unpaired electron and 56% of the atoms' spin on one Cu, its 4 nearest Br (at first 2.53 Å away) move by up to 0.2 Å outwards and 0.1 Å inwards.", "With self-interaction taken out, the study in r²SCAN traps a hole 1.30 eV from the valence-band top, at a charge of 0. Methods can differ by half an eV or more on such a carrier, even on one structure.", "HSE06 often makes so wide a gap too narrow, by a few tenths of an eV or, in the widest, by over 2 eV, so levels may lie further from one edge or both than is given, and one just inside the true gap may be missed."]}, "run_times": {"this_property": ["Our DFT code, r²SCAN single point, 2 runs (8 atoms): 10 s (75 k-points) and 13 s (200 k-points) on 4 vCPUs (Intel Xeon).", "Our DFT code, r²SCAN single point with band energies, 3 runs (8 atoms): from 11 s (75 k-points, bands at 3 k-points) to 16 s (75 k-points, bands at 49 k-points) on 4 vCPUs (Intel Xeon), summing to 40 s.", "Our DFT code, HSE06 single point (8 atoms, 75 k-points): 33 s on 16 vCPUs (Intel Xeon).", "Our DFT code, r²SCAN DFPT Γ-point phonons, permittivity and Born charges with their ground state (8 atoms, 75 k-points, further k-points of its own for the field's response): 25 s on 16 vCPUs (Intel Xeon).", "pydefect, finite-size charge corrections, 17 runs: 2 to 3 s each on 4 vCPUs, summing to 41 s.", "Its runs, timed or not, include those on the perfect crystal, and the semilocal search for the defect's structures."]}}